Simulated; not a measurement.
{"formula": "Yb2Sn2O7", "space_group": "Fd-3m", "property": "Mössbauer parameters", "of": {"nucleus": "119Sn"}, "method": {"name": "r²SCAN", "program": "dft", "known_error": "In our tests its isomer shifts missed 27 measured ones by 0.12 mm/s on average, and its splittings were typically a quarter off, and too large for tin(II)."}, "notes": ["The parameters are for atoms at rest. Velocities are for the γ ray of 23.87 keV. The splitting has the sign of eQVzz, for the excited level's tabulated quadrupole moment Q of −132 mb (Stone, IAEA, INDC(NDS)-0833, 2021).", "The hyperfine field rests on the calculated magnetic order, leaves out its orbital and dipolar parts, and isn't given as a value. At Sb in Pd₂MnSb it was 15% too large (Phys. Rev. C 13, OSTI 7362589).", "The isomer shift is against CaSnO₃ or SnO₂, from the density at the nucleus by a straight line that is fitted to the measured shifts of 27 sites. How well it ranks similar crystals hasn't been tested.", "Spin–orbit coupling is left out, which can move the gradients at and beside Yb and Sn. In our tests it moved some heavy elements' by next to nothing, and Bi's in Bi₂Se₃ by over half.", "The gradients are those of the magnetic state, whose order, uneven filling of the orbitals or slight distortion can give a site a gradient or an asymmetry that the structure's symmetry forbids.", "The remaining notes are on the crystal's structure and ground state.", "r²SCAN binds trivalent Yb too weakly, by about 0.6 eV for each Yb atom beyond its usual error, and divalent YbCl₂ by 0.4, in our tests against measurement. It also puts Yb's filled 4f levels too high, which narrows the gap of a compound of divalent Yb or closes it.", "Beside the open 4f shell of trivalent Ce, Eu or Yb, the gap in r²SCAN usually opens at the 4f levels, and was 4 to 8 times too narrow in our tests on five oxides.", "With spin–orbit coupling a gap in r²SCAN is usually too narrow, so it needn't be nearer the real one than the gap without.", "r²SCAN can choose the wrong magnetic order, or give one to a crystal that really has none."], "caution": "The crystal's structure or ground state is in some doubt; see the notes after the results.", "structure": {"origin_choice": 2, "cell": {"a": 10.319}, "sites": [["Yb", "16c", 0, 0, 0], ["Sn", "16d", 0.5, 0.5, 0.5], ["O", "8a", 0.125, 0.125, 0.125], ["O", "48f", 0.4104, 0.125, 0.125]], "relaxed_in": "r²SCAN", "starting_structure": "a calculated one from the Materials Project"}, "values": {"sites": {"Sn": {"isomer_shift_mm_per_s": 0.12, "quadrupole_splitting_mm_per_s": -0.89, "Vzz_1e21_V_per_m2": 10.8, "asymmetry": 0, "Vzz_axis": "along ⟨111⟩", "contact_hyperfine_field_T": null}}}, "ground_state": {"method": "r²SCAN", "program": "dft", "energy_above_hull_meV_per_atom": 0, "magnetic_order": "ferromagnetic", "kind_of_order_is_decided_in_this_method": false}, "notes_on_the_results": {"notes": ["At Sn the calculation gives a contact hyperfine field of −2.6 T, counted as positive along the crystal's net spin moment.", "By Löwdin's projections, Sn's valence shell holds 0.78 s and 1.46 p electrons, of which the p orbital along the axis of Vzz holds 0.47 electrons, and the two across it 0.49 each on average. These counts move charge from anions to cations, so they compare only between sites with like neighbours, and to about 0.03 electron. In our tests an imbalance of under 0.2 electron followed the gradient poorly. In a few test crystals an s electron was worth about +3.6 mm/s of shift, and a p electron −0.4.", "The remaining notes are on the crystal's structure and ground state.", "The magnetic order is undecided, since the lowest states are too close to rank with confidence.", "The gap depends on the order: in r²SCAN and on the same k-points, another state, with opposed spins and no net moment, has a gap that is 0.10 eV wider."]}, "run_times": {"this_property": ["r²SCAN single point with electric field gradients (22 atoms, 6×6×6 k-mesh, spin-polarised): 29 s on 16 vCPUs (AMD EPYC).", "r²SCAN single point (22 atoms, 6×6×6 k-mesh, spin-polarised): 37 s on 16 vCPUs (AMD EPYC).", "Together these used 18 vCPU-minutes."]}}